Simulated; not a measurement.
{"formula": "SrCaMn(PO4)2", "space_group": "P-1", "property": "refractive index and optical absorption", "method": {"name": "r²SCAN+U by independent particles, moved to HSE06's gap, without excitons, local fields, phonons or spin–orbit coupling", "program": "dft", "known_error": "We have no test on magnets, and in our tests on 54 other crystals with direct gaps over 1.2 eV, it missed the refractive index measured below the gap by 3% on average."}, "notes": ["In a magnet one shift for all transitions is crude, and those within an ion's own shell, which colour many such crystals, are missing.", "The onsets share the error of HSE06's gap. We have no test on such salts of divalent manganese, and in our tests on ten ionic halides without moments, to which it gave 4 to 6 eV, HSE06 was 1.1 to 2.6 eV narrower than the measured band gap.", "The remaining notes are on the crystal's structure and ground state.", "In our tests on oxides of divalent Mn or Ni, the gap in r²SCAN with a U was mostly too narrow, by up to 1.8 eV.", "r²SCAN+U can choose the wrong magnetic order, or give one to a crystal that really has none."], "caution": "Some of these results are doubtful; see the notes after them.", "structure": {"cell": {"a": 5.67, "b": 6.88, "c": 9.527, "alpha": 108.96, "beta": 101.29, "gamma": 98.74}, "sites": [["Sr", "2i", 0.2342, 0.1936, 0.4392], ["Ca", "2i", 0.4863, 0.5765, 0.8349], ["Mn", "2i", 0.1326, 0.8369, 0.0598], ["P", "2i", 0.1192, 0.5881, 0.2851], ["P", "2i", 0.3356, 0.0344, 0.7984], ["O", "2i", 0.0838, 0.427, 0.1194], ["O", "2i", 0.1096, 0.4545, 0.6574], ["O", "2i", 0.1222, 0.9639, 0.8654], ["O", "2i", 0.1682, 0.8094, 0.2779], ["O", "2i", 0.2358, 0.0049, 0.6312], ["O", "2i", 0.3517, 0.5542, 0.3815], ["O", "2i", 0.4653, 0.096, 0.1857], ["O", "2i", 0.4694, 0.2679, 0.9025]], "relaxed_in": "r²SCAN+U (U = 1.7 eV on Mn)", "starting_structure": "a calculated one from the Materials Project"}, "values": {"refractive_index_at_long_wavelengths": 1.67, "electronic_permittivity": 2.79, "refractive_index_at_589_nm": 1.69, "refractive_index_at_589_nm_by_polarisation": {"at 8° from b": 1.68, "at 40° from c": 1.69, "at 46° from a": 1.7}, "birefringence_at_long_wavelengths": 0.02, "birefringence_at_589_nm": 0.021, "abbe_number": 67, "onset_of_direct_absorption_at_1_per_μm_eV": 6.45, "onset_above_band_gap_eV": 0.92, "onset_of_direct_absorption_at_10_per_μm_eV": 7.33, "direct_absorption_at_589_nm_per_μm": 0, "efficiency_of_an_ideal_solar_cell_0.5_μm_thick_by_direct_absorption_percent": 0.0}, "ground_state": {"method": "r²SCAN+U", "program": "dft", "energy_above_hull_meV_per_atom": 16, "magnetic_order": "antiferromagnetic"}, "notes_on_the_results": {"notes": ["Every transition is moved up by 1.02 eV, which makes the least direct gap 5.53 eV, as in HSE06. That is also its band gap, to within 0.02 eV.", "The transition across r²SCAN+U's least direct gap is weak: its Kane energy 2|p|²/m is 0.01 eV, as a mean over polarisations. The first transition at that point whose mean Kane energy is 1 eV or more lies 2.21 eV higher.", "Direct absorption that is under 1 per μm, but can still matter in a thick piece, begins at the least direct gap of 5.53 eV.", "Some polarisation reaches 1 per μm at 6.11 eV, but from 6.26 to 6.41 eV none does, and only at 6.48 eV do they all. The first polarisation lies at 41° from a and the last at 18° from c, 68° apart. In between, the strongest absorption falls back to 0.41 per μm, at 6.34 eV.", "Up to 13 eV, the mean ε₂, smoothed, has a peak of 3.3 at 11.0 eV.", "A weaker band lies below the main absorption, and the onset at 1 per μm may be either's."]}, "run_times": {"this_property": ["HSE06 single point with band energies (52 atoms, 12 k-points, bands at 6 k-points, spin-polarised): 95 s on 32 vCPUs (AMD EPYC).", "r²SCAN+U single point with independent-particle optics, 2 runs (52 atoms, 72 k-points, spin-polarised): 3.0 min (1 k-point for the optics, 154 empty bands) and 67 min (207 empty bands) on 16 vCPUs (AMD EPYC).", "Together these used 19 vCPU-hours."]}}